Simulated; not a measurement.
{"series": "BH2*, on the clean faces of conductors", "what_changes": "the face", "about": "These values are gathered from the members' own records, and the series may have further members that aren't given here. A pair of members is compared in the methods that have both. The methods disagree on it if two put it in opposite orders, each by more than any stated margin, and it's otherwise too close to tell if one is within that margin. Signs are counted likewise. A percentage is null where the mean size is within the margin. Agreement between methods doesn't show that they're right.", "quantities": [{"quantity": "the energy of BH3(g) → BH2* + 0.5 H2(g), in eV", "methods_and_checks": ["Plane-wave PAW DFT. rev-vdW-DF2 made the structures and vibrations, from starts that learned potentials proposed, and r²SCAN+rVV10, optB88-vdW and RPBE are single points on those structures. optB88-vdW is close kin to rev-vdW-DF2, so their agreement shows little, and RPBE has no dispersion, so it binds large fragments too weakly. A star marks what is adsorbed. Each fragment is alone in its cell on a clean face, where a film that grows is crowded and rough. Energies are electronic, with no zero-point energy unless they say so. Against 9 binding energies of H, O and small molecules on Ru, Rh and Ir, derived from measurements, the mean absolute error was 0.33 eV (29% of the mean size) in rev-vdW-DF2, 0.49 (43%) in r²SCAN+rVV10, 0.33 (29%) in optB88-vdW and 0.29 (25%) in RPBE. In rev-vdW-DF2, all of them were too strong. RPBE's error is mostly that of NH₃ and two alkanes, which it binds too weakly or not at all. In rev-vdW-DF2, 7 differences between them of over 0.2 eV (0.61 on average) were 25% off, and 100% had the right sign. So rev-vdW-DF2 missed our pass mark (0.2 eV and 25%, with differences under 50% off and 85% right in sign). Trends between faces are barely tested. No measured case had a halogen, a precursor or a large ligand, or was on Mo or a compound."], "members": [{"member": "Co(0001)", "rev-vdW-DF2": -1.73, "r²SCAN+rVV10": -1.65, "optB88-vdW": -1.58, "RPBE": -1.23}, {"member": "Cu(111)", "rev-vdW-DF2": -0.76, "r²SCAN+rVV10": -0.98, "optB88-vdW": -0.64, "RPBE": -0.36}, {"member": "Ir(111)", "rev-vdW-DF2": -2.28, "r²SCAN+rVV10": -2.62, "optB88-vdW": -2.03, "RPBE": -1.75}, {"member": "Ir(211)", "note": "In DFT 1 of its 3 starts didn't stay whole, and the lowest of those became BH* + H*, so this minimum may be a high and short-lived one, whose energy is no guide to how strongly the face binds it.", "rev-vdW-DF2": -2.45, "r²SCAN+rVV10": -2.79, "optB88-vdW": -2.23, "RPBE": -2.01}, {"member": "Mo(110)", "rev-vdW-DF2": -2.46, "r²SCAN+rVV10": -2.66, "optB88-vdW": -2.31, "RPBE": -2.05}, {"member": "Mo(111)", "rev-vdW-DF2": -2.52, "r²SCAN+rVV10": -2.73, "optB88-vdW": -2.32, "RPBE": -2.1}, {"member": "Mo(321)", "rev-vdW-DF2": -2.75, "r²SCAN+rVV10": -2.96, "optB88-vdW": -2.54, "RPBE": -2.3}, {"member": "Ni(111)", "rev-vdW-DF2": -1.81, "r²SCAN+rVV10": -1.86, "optB88-vdW": -1.67, "RPBE": -1.35}, {"member": "Pt(111)", "note": "In DFT 1 of its 2 starts didn't stay whole, and the lowest of those became BH* + H*, so this minimum may be a high and short-lived one, whose energy is no guide to how strongly the face binds it.", "rev-vdW-DF2": -2.07, "r²SCAN+rVV10": -2.43, "optB88-vdW": -1.83, "RPBE": -1.51}, {"member": "Rh(100)", "rev-vdW-DF2": -2.79, "r²SCAN+rVV10": -3.18, "optB88-vdW": -2.46, "RPBE": -2.23}, {"member": "Rh(111)", "rev-vdW-DF2": -2.29, "r²SCAN+rVV10": -2.53, "optB88-vdW": -2.11, "RPBE": -1.83}, {"member": "Rh(211)", "rev-vdW-DF2": -2.59, "r²SCAN+rVV10": -2.85, "optB88-vdW": -2.34, "RPBE": -2.07}, {"member": "Ru(0001)", "rev-vdW-DF2": -2.3, "r²SCAN+rVV10": -2.56, "optB88-vdW": -2.09, "RPBE": -1.78}, {"member": "Ru(10-11)", "rev-vdW-DF2": -2.72, "r²SCAN+rVV10": -2.98, "optB88-vdW": -2.45, "RPBE": -2.2}, {"member": "Ru(10-15)", "rev-vdW-DF2": -2.71, "r²SCAN+rVV10": -2.93, "optB88-vdW": -2.46, "RPBE": -2.2}, {"member": "W(110)", "rev-vdW-DF2": -2.65, "r²SCAN+rVV10": -2.96, "optB88-vdW": -2.46, "RPBE": -2.27}], "agreement": {"margin": 0.05, "all methods but RPBE": {"on_each_member's_sign": {"agree": 16, "disagree": 0}, "on_each_pair's_order": {"agree": 101, "disagree": 5, "too_close_to_tell": 14}}, "all methods": {"on_each_member's_sign": {"agree": 16, "disagree": 0}, "on_each_pair's_order": {"agree": 101, "disagree": 7, "too_close_to_tell": 12}}, "r²SCAN+rVV10 against rev-vdW-DF2": {"on_each_member's_sign": {"agree": 16, "disagree": 0}, "on_each_pair's_order": {"agree": 107, "disagree": 1, "too_close_to_tell": 12}, "mean_difference": -0.237, "mean_absolute_difference_as_percent_of_the_mean_size": 10.7, "mean_absolute_difference_in_changes_between_members_as_percent_of_their_mean_size": 23.1}, "optB88-vdW against rev-vdW-DF2": {"on_each_member's_sign": {"agree": 16, "disagree": 0}, "on_each_pair's_order": {"agree": 104, "disagree": 0, "too_close_to_tell": 16}, "mean_difference": 0.21, "mean_absolute_difference_as_percent_of_the_mean_size": 9.1, "mean_absolute_difference_in_changes_between_members_as_percent_of_their_mean_size": 11.9}, "RPBE against rev-vdW-DF2": {"on_each_member's_sign": {"agree": 16, "disagree": 0}, "on_each_pair's_order": {"agree": 103, "disagree": 2, "too_close_to_tell": 15}, "mean_difference": 0.477, "mean_absolute_difference_as_percent_of_the_mean_size": 20.7, "mean_absolute_difference_in_changes_between_members_as_percent_of_their_mean_size": 12.6}}}]}